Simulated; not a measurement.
{"formula": "AgIn(SeO4)2", "space_group": "C2/m", "property": "effective masses", "method": {"name": "r²SCAN without spin–orbit coupling or phonons, as the bare bands' conductivity masses, averaged over each edge's carriers at 300 K", "program": "The DFT code and BoltzTraP2 26.3.1"}, "notes": ["A carrier's mass is the harmonic mean over directions.", "The distance to the next band is the least at one k-point, among the states within 0.1 eV of the edge.", "Spin–orbit coupling on its heavy atoms can change the masses markedly.", "Coordinates of k are in the reciprocal axes of the conventional cell.", "The remaining notes are on the crystal's structure and ground state.", "r²SCAN puts Cu's and Ag's filled d levels too high, so such a compound's gap is typically 0.8 to 1.5 eV too narrow, and can close."], "caution": "Some of these results are doubtful; see the notes after them.", "structure": {"cell": {"a": 8.428, "b": 5.609, "c": 7.409, "beta": 89.22}, "sites": [["Ag", "2a", 0, 0, 0], ["In", "2c", 0, 0, 0.5], ["Se", "4i", 0.3625, 0, 0.2715], ["O", "4i", 0.2494, 0, 0.4555], ["O", "4i", 0.273, 0, 0.0809], ["O", "8j", 0.021, 0.2602, 0.715]], "relaxed_in": "r²SCAN", "starting_structure": "a calculated one, made by putting other elements into a structure from the Materials Project or the Crystallography Open Database and relaxing it with the learned potential PET-OMat"}, "values": {"electron_mass_mₑ": 0.42, "electron_masses_by_direction_mₑ": {"along b": 0.34, "at 12° from a": 0.43, "at 12° from the normal to the ab plane": 0.52}, "electron_density_of_states_mass_mₑ": 0.42, "effective_density_of_conduction_states_at_300_K_per_cm3": 6.8e+18, "conduction_bottom_at": "Γ", "distance_to_the_next_conduction_band_eV": 2.12, "hole_mass_mₑ": 6.0, "hole_masses_by_direction_mₑ": {"along b": 3.8, "at 2° from [101]": 4.7, "at 9° from [10−1]": 38}, "hole_density_of_states_mass_mₑ": 13, "effective_density_of_valence_states_at_300_K_per_cm3": 1.2e+21, "valence_top_at": "zone-boundary point k = (0.5, 0.5, 0)", "distance_to_the_next_valence_band_eV": 0.23}, "ground_state": {"method": "r²SCAN", "program": "dft", "energy_above_hull_meV_per_atom": 1, "magnetic_order": "none"}, "notes_on_the_results": {"notes": ["The gap of these bands, 1.50 eV, is well under HSE06's with spin–orbit coupling, 2.76, so their edges may be other states than the real ones, or have other shapes."], "on_the_method": {"known_error": "We have no test on bands as narrow as its holes', whose masses depend strongly on the functional, and whose real carriers often hop as small polarons."}}, "run_times": {"this_property": ["r²SCAN single point with band energies, 3 runs (12 atoms, 48 k-points): from 6 s (bands at 1 k-point) to 16 s (bands at 82 k-points) on 4 vCPUs (AMD EPYC), summing to 31 s.", "r²SCAN single point with band energies, 4 runs (12 atoms, 48 k-points): from 9 s (bands at 161 k-points) to 20 s (bands at 320 k-points) on 16 vCPUs, summing to 54 s.", "BoltzTraP2, band interpolation and Boltzmann transport (12 atoms, 3 bands, 529 irreducible k-points): 29 s on 4 vCPUs (AMD EPYC).", "Together these used 18 vCPU-minutes."]}}